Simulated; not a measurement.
{"formula": "Ra2AmF8", "space_group": "C2/m", "property": "electric field gradients and quadrupole couplings", "method": {"name": "r²SCAN", "program": "dft", "known_error": "In our tests on 74 crystals, none a known magnet or with a U, 83 quadrupole couplings lay typically 10% from the measured ones, but small ones can be far off, and in four salts with nearly degenerate d orbitals Fe's Mössbauer splittings were mostly 1.6 to 3 times too large."}, "notes": ["The gradients are for atoms at rest. Vzz is the tensor's principal value of largest size. A site's number counts its element's sites in the structure's order.", "Spin–orbit coupling is left out, which can move the gradients at and beside Am. In our tests it moved some heavy elements' by next to nothing, and Bi's in Bi₂Se₃ by over half.", "We haven't compared a gradient at Ra with measurement, so the known error doesn't cover it.", "The gradients are those of the magnetic state, whose order, uneven filling of the orbitals or slight distortion can give a site a gradient or an asymmetry that the structure's symmetry forbids. Where it makes a site's atoms differ, the largest is given.", "The remaining notes are on the crystal's structure and ground state.", "Nearly all the compounds of Am and Ra from which the hull is built are copies of like elements' compounds, so a missing competing phase is likelier than usual.", "A partly filled 5f shell has several states in r²SCAN, and a calculation can end in one that is up to 0.1 eV per atom above the lowest, with another gap and another ranking of the magnetic orders. In our tests against measurement, r²SCAN bound trivalent americium too weakly, by about 0.8 eV for each Am atom, and tetravalent by 0.4. So it can make americium divalent where it really isn't.", "r²SCAN puts the filled 5f levels of americium too high and the empty ones too low, so the real gap may be much wider than r²SCAN's, as it was by 1.5 to 2 eV in our tests of three dioxides.", "With spin–orbit coupling a gap in r²SCAN is usually too narrow, so it needn't be nearer the real one than the gap without.", "r²SCAN can choose the wrong magnetic order, or give one to a crystal that really has none."], "caution": "Some of these results are doubtful; see the notes after them.", "values": {"sites": {"Ra": {"Vzz_1e21_V_per_m2": -21.9, "asymmetry": 0.89}, "Am": {"Vzz_1e21_V_per_m2": null}, "F1": {"Vzz_1e21_V_per_m2": 6.8, "asymmetry": 0.08, "Vzz_axis": "towards a neighbouring Am"}, "F2": {"Vzz_1e21_V_per_m2": 6.86, "asymmetry": 0.07, "Vzz_axis": "towards a neighbouring Am"}, "F3": {"Vzz_1e21_V_per_m2": 1.43, "asymmetry": 0.05, "Vzz_axis": "towards a neighbouring Ra"}, "F4": {"Vzz_1e21_V_per_m2": 4.64, "asymmetry": 0.16, "Vzz_axis": "along b"}}}, "structure": {"cell": {"a": 15.812, "b": 4.321, "c": 5.686, "beta": 110.17}, "sites": [["Ra", "4i", 0.3293, 0, 0.324], ["Am", "2a", 0, 0, 0], ["F", "4i", 0.0951, 0, 0.3723], ["F", "4i", 0.1208, 0, 0.9114], ["F", "4i", 0.2797, 0, 0.756], ["F", "4i", 0.4928, 0, 0.2068]], "relaxed_in": "r²SCAN", "starting_structure": "a guess, made by putting other elements into another crystal's structure, with its cell estimated from like compounds, by learned potentials and a fit to DFT's volumes"}, "ground_state": {"method": "r²SCAN", "program": "dft", "energy_above_hull_meV_per_atom": 0, "magnetic_order": "ferromagnetic", "kind_of_order_is_decided_in_this_method": false}, "notes_on_the_results": {"notes": ["In 10²¹ V/m², Vzz comes out as +47.6 (asymmetry 0.11) at Am. That isn't given as a value, since the f shell may be partly filled, and this calculation can't be relied on for which of its orbitals are filled.", "By Löwdin's projections, F1's p orbital along the axis of Vzz holds 1.76 electrons, and the two across it 1.87 each on average; F2's p orbital along the axis of Vzz holds 1.76 electrons, and the two across it 1.87 each on average; F4's p orbital along the axis of Vzz holds 1.82 electrons, and the two across it 1.88 each on average. These counts move charge from anions to cations, so they compare only between sites with like neighbours, and to about 0.03 electron. In our tests an imbalance of under 0.2 electron followed the gradient poorly.", "Where the asymmetry is near 1, Vzz's sign and axis say little.", "The remaining notes are on the crystal's structure and ground state.", "The ground state's moments on americium are the spins alone, without the orbital moments that spin–orbit coupling brings. The real moments on americium, and their order, may be quite different, or they may vanish.", "The magnetic order is undecided, since the lowest states are too close to rank with confidence."]}, "run_times": {"this_property": ["r²SCAN single point with electric field gradients (11 atoms, 240 k-points, spin-polarised): 34 s on 16 vCPUs (Intel Xeon).", "r²SCAN single point (11 atoms, 240 k-points, spin-polarised): 59 s on 16 vCPUs (Intel Xeon).", "Together these used 25 vCPU-minutes."]}}